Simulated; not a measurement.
{"formula": "BaLa2F8", "space_group": "C2/m", "property": "spin–orbit splittings at the band edges", "method": {"name": "r²SCAN with spin–orbit coupling", "program": "dft", "known_error": "In our tests on 11 semiconductors with no atom heavier than tellurium, r²SCAN's split-off energies were typically 5% under the measured ones (in Carrier and Wei, arXiv:cond-mat/0403409), while its gaps are usually too narrow, and its spin splittings have had only one test against measurement (Sakano et al., arXiv:1205.3005)."}, "notes": ["The bands, and so the gap, were made self-consistent with spin–orbit coupling, with no atom moved.", "The crystal has an inversion, which with time reversal keeps every level twofold, so no band's spins are split.", "Coordinates of k are in the reciprocal axes of the conventional cell.", "The remaining notes are on the crystal's structure and ground state.", "The gap of a halide in r²SCAN is typically 25 to 35% too narrow, by our tests."], "values": {"r²SCAN_gap_without_the_coupling_eV": 7.34, "r²SCAN_gap_with_the_coupling_eV": 7.26, "valence_top_at": "Γ", "conduction_bottom_at": "near k = (0.25, 0.92, 0)", "valence_spin_splitting_meV": 0, "valence_spin_splitting_coefficient_α_eV_Å": 0, "conduction_spin_splitting_meV": 0, "conduction_spin_splitting_coefficient_α_eV_Å": 0}, "structure": {"cell": {"a": 7.348, "b": 11.025, "c": 4.44, "beta": 101.82}, "sites": [["Ba", "2a", 0, 0, 0], ["La", "4h", 0, 0.323, 0.5], ["F", "4g", 0, 0.2447, 0], ["F", "4i", 0.377, 0, 0.2043], ["F", "8j", 0.1862, 0.1358, 0.5663]], "relaxed_in": "r²SCAN", "starting_structure": "a calculated one, made by putting other elements into a structure from the Materials Project or the Crystallography Open Database and relaxing it with the learned potential PET-OMat"}, "ground_state": {"method": "r²SCAN", "program": "dft", "energy_above_hull_meV_per_atom": 39, "magnetic_order": "none"}, "notes_on_the_results": {"notes": ["Without the coupling, neither edge is a threefold level that lies clear of the other bands, so no split-off energy is given."]}, "run_times": {"this_property": ["r²SCAN+SOC single point with band energies (11 atoms, 54 k-points, with a search for the band edges over many further k-points): 12 s on 16 vCPUs (AMD EPYC)."]}}